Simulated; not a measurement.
{"material": "Ti₃Rh₅ on AlAs(110)", "family": "metallic compounds on III–V and II–VI semiconductors", "design": {"semiconductor": "AlAs", "face": "(110)", "contact": "Ti3Rh5"}, "name": "Ti₃Rh₅ on AlAs(110)", "semiconductor": "AlAs", "semiconductor_face": "(110)", "contact": "Ti3Rh5", "contact_structure": "relaxed from COD 1523696", "contact_space_group": "Pbam", "spin": "none, so any magnetic order is left out", "terminating_element": null, "segregated_element": null, "method": "Periodic cells of alternating semiconductor and contact, each with two interfaces and its own orientation of the contact, which takes the strain. The learned potential PET-MAD chose each cell's endings and arrangement. Our DFT code then relaxed all but the semiconductor's middle in r²SCAN (PAW, 480 eV). A barrier joins r²SCAN's Fermi level to the bulk's HSE06 band edges through the electrostatic potential in that middle, with spin–orbit coupling in the valence edge. It and the interface energy are means of the cell's two interfaces. The interface energy is against the bulk semiconductor and the strained contact, whose strain energy is the learned potential's, at the chemical potentials given, which are in the middle of any range that is left free, and against the pure element for any added atoms. That with no reservoir has each cell at the potentials that favour it least, of those that the two crystals allow. A relaxation has settled once its forces are under 0.12 eV/Å and the next step promises under 0.03 eV, or once they are under 0.35 eV/Å and two steps have gained under 0.03 eV.", "check_against_measurements": {"summary": "This method failed its comparison with measurements on such contacts. Against 47 published barriers of cleanly laid contacts on III–V crystals, nearly all pure metals and two on an antimony-covered face, it was 0.30 eV off (root mean square), and 0.19 eV too low on average. The difference between two contacts on one crystal was 0.22 eV off, which is worse than the 0.17 eV of predicting none, though the difference between two semiconductors under one metal did beat that. These compounds, the ordered alloys and interface energies are unchecked. So these values are this method's, and aren't known to be a real contact's.", "properties": {}}, "notes": ["arsenic's chemical potential is against its layers as r²SCAN relaxed them, which lie much further apart than in grey arsenic", "every interface is clean and at 0 K; the search lets the outer 3 to 4 Å of each crystal mix, which for a reactive metal can take up most or all of the contact, as that may be only 11 Å thick", "the search is short and can miss the lowest arrangement, and the barriers have no image lowering or band bending", "the k-mesh is shifted to leave out the zone's centre, so states at a band's very edge aren't sampled; a negative barrier means that the Fermi level lies in the band, and its size is rough", "VASP supplied the band edges' small steps from the k-mesh to the true extrema, and the spin–orbit shift"], "electron_barrier_eV": 0.88, "hole_barrier_eV": 1.11, "hse06_band_gap_eV": 1.99, "interface_energy_J_per_m2": 0.8, "interface_energy_with_no_reservoir_J_per_m2": 1.2, "values_are": "means over the cells", "cells_without_a_result": 0, "barrier_standard_error_eV": 0.13, "barrier_standard_error_is": "from these cells' scatter", "chemical_potentials_against_the_elements_eV": {"Al": -0.63, "As": -0.63, "Ti": -1.12, "Rh": -0.67}, "cells": [{"contact_face": "(010)", "contact_strains_percent": [5.7, -2.3], "area_angstrom2": 45.6, "formula": "Al28As28Rh38Ti20", "electron_barrier_eV": 0.89, "hole_barrier_eV": 1.1, "interface_energy_J_per_m2": 0.54, "rough_electron_barriers_at_the_semiconductors_upper_and_lower_faces_from_the_field_in_its_middle_eV": [1.14, 0.64], "k_mesh": [4, 4, 1], "largest_force_eV_per_angstrom": 0.094, "relaxation_settled": true, "thickest_mixed_layer_angstrom": 1.2, "contact_atoms": 58, "contact_atoms_over_3.6_angstrom_from_the_semiconductors": 36, "structure_from_the_learned_potential": {"lattice_angstrom": [[4.014, 5.676, 0.0], [-4.014, 5.676, 0.0], [2.003, 0.723, 45.885]], "species": ["Ti", "Ti", "Rh", "Rh", "Ti", "Ti", "Rh", "Rh", "Rh", "Rh", "Al", "Al", "As", "As", "Rh", "Rh", "As", "As", "Al", "Al", "As", "As", "Al", "Al", "Al", "Al", "As", "As", "Al", "As", "Al", "As", "Al", "As", "Al", "As", "Al", "As", "Al", "As", "Al", "As", "Al", "As", "Al", "As", "Al", "As", "Al", "As", "Al", "As", "Al", "As", "Al", "As", "As", "As", "Al", "Al", "Al", "Al", "As", "As", "As", "As", "Al", "Al", "Rh", "Rh", "Rh", "Rh", "Ti", "Ti", "Rh", "Rh", "Ti", "Ti", "Rh", "Rh", "Rh", "Rh", "Ti", "Ti", "Rh", "Rh", "Ti", "Ti", "Rh", "Rh", "Rh", "Rh", "Ti", "Ti", "Rh", "Rh", "Rh", "Rh", "Ti", "Ti", "Rh", "Rh", "Ti", "Ti", "Rh", "Rh", "Rh", "Rh", "Ti", "Ti", "Rh", "Rh", "Rh", "Rh"], "cartesian_positions_angstrom": [[0.0, 1.517, -17.76], [0.0, 7.194, -17.76], [0.002, 4.183, -17.461], [0.002, 9.86, -17.461], [-2.005, 5.187, -16.404], [2.008, 5.187, -16.404], [2.009, 8.104, -16.161], [-2.005, 8.104, -16.161], [0.003, 0.572, -15.215], [0.003, 6.25, -15.214], [0.002, 9.142, -15.03], [0.002, 3.467, -15.03], [-2.005, 6.981, -13.936], [2.01, 6.981, -13.936], [-2.008, 4.559, -13.877], [2.005, 4.559, -13.877], [0.008, 4.294, -12.126], [0.008, 9.97, -12.126], [-1.996, 8.469, -11.988], [2.018, 8.469, -11.988], [-2.002, 7.077, -9.999], [2.012, 7.077, -9.999], [0.005, 5.676, -10.066], [0.005, 11.352, -10.066], [-2.005, 8.525, -8.004], [2.009, 8.525, -8.004], [0.002, 4.26, -8.054], [0.002, 9.936, -8.054], [0.0, 0.0, -6.021], [-2.007, 7.095, -6.021], [0.0, 5.676, -6.021], [2.007, 7.095, -6.021], [2.007, 2.838, -4.014], [0.0, 9.934, -4.014], [2.007, 8.514, -4.014], [0.0, 4.257, -4.014], [0.0, 0.0, -2.007], [-2.007, 7.095, -2.007], [0.0, 5.676, -2.007], [2.007, 7.095, -2.007], [-2.007, 8.514, 0.0], [0.0, 9.934, 0.0], [-2.007, 2.838, 0.0], [0.0, 4.257, 0.0], [0.0, 0.0, 2.007], [-2.007, 7.095, 2.007], [0.0, 5.676, 2.007], [2.007, 7.095, 2.007], [2.007, 2.838, 4.014], [0.0, 9.934, 4.014], [-2.007, 2.838, 4.014], [0.0, 4.257, 4.014], [0.0, 0.0, 6.021], [-2.007, 7.095, 6.021], [0.0, 5.676, 6.021], [2.007, 7.095, 6.021], [-0.002, 9.894, 7.977], [-0.002, 4.218, 7.977], [2.004, 8.505, 8.068], [-2.009, 8.505, 8.068], [-0.003, 5.781, 9.819], [-0.003, 11.458, 9.819], [-2.01, 7.139, 10.126], [2.004, 7.139, 10.126], [-0.003, 4.595, 11.959], [-0.003, 10.272, 11.959], [2.005, 7.016, 12.723], [-2.009, 7.016, 12.723], [2.004, 4.201, 13.183], [-2.01, 4.202, 13.183], [-0.003, 0.381, 13.99], [-0.003, 6.057, 13.99], [-0.003, 3.003, 14.161], [-0.002, 8.68, 14.161], [-2.01, 7.719, 15.244], [2.004, 7.719, 15.244], [2.003, 5.067, 15.584], [-2.01, 5.067, 15.583], [-0.002, 9.36, 16.557], [-0.002, 3.684, 16.557], [-0.004, 6.494, 16.81], [-0.004, 0.818, 16.81], [2.003, 7.88, 17.793], [-2.011, 7.88, 17.793], [-2.009, 4.845, 18.182], [2.005, 4.845, 18.182], [-0.004, 5.879, 19.263], [-0.004, 11.555, 19.263], [-0.003, 8.711, 19.273], [-0.003, 3.035, 19.273], [2.003, 6.902, 20.349], [-2.01, 6.902, 20.349], [-2.01, 3.87, 20.731], [2.004, 3.87, 20.731], [-0.004, 10.892, 21.688], [-0.004, 5.216, 21.688], [-0.004, 8.056, 21.99], [-0.004, 2.38, 21.99], [2.003, 6.713, 22.938], [-2.01, 6.713, 22.938], [-2.01, 4.062, 23.332], [2.004, 4.062, 23.332], [-0.004, 8.716, 24.42], [-0.004, 3.04, 24.42], [-0.002, 5.882, 24.394], [-0.002, 11.559, 24.394], [2.004, 7.686, 25.513], [-2.01, 7.686, 25.514], [-2.01, 5.03, 25.864], [2.004, 5.03, 25.863], [-0.001, 9.314, 26.885], [-0.002, 3.638, 26.885], [-0.002, 6.514, 27.096], [-0.003, 0.837, 27.096]]}, "structure_relaxed_in_r2scan": {"lattice_angstrom": [[4.014, 5.676, 0.0], [-4.014, 5.676, 0.0], [2.0, 0.687, 45.909]], "species": ["Ti", "Ti", "Rh", "Rh", "Ti", "Ti", "Rh", "Rh", "Rh", "Rh", "Al", "Al", "As", "As", "Rh", "Rh", "As", "As", "Al", "Al", "As", "As", "Al", "Al", "Al", "Al", "As", "As", "Al", "As", "Al", "As", "Al", "As", "Al", "As", "Al", "As", "Al", "As", "Al", "As", "Al", "As", "Al", "As", "Al", "As", "Al", "As", "Al", "As", "Al", "As", "Al", "As", "As", "As", "Al", "Al", "Al", "Al", "As", "As", "As", "As", "Al", "Al", "Rh", "Rh", "Rh", "Rh", "Ti", "Ti", "Rh", "Rh", "Ti", "Ti", "Rh", "Rh", "Rh", "Rh", "Ti", "Ti", "Rh", "Rh", "Ti", "Ti", "Rh", "Rh", "Rh", "Rh", "Ti", "Ti", "Rh", "Rh", "Rh", "Rh", "Ti", "Ti", "Rh", "Rh", "Ti", "Ti", "Rh", "Rh", "Rh", "Rh", "Ti", "Ti", "Rh", "Rh", "Rh", "Rh"], "cartesian_positions_angstrom": [[0.002, 1.498, -17.763], [0.002, 7.175, -17.763], [0.002, 4.17, -17.481], [0.002, 9.846, -17.481], [-2.005, 5.178, -16.412], [2.009, 5.178, -16.413], [2.009, 8.088, -16.153], [-2.005, 8.088, -16.153], [0.002, 0.561, -15.202], [0.002, 6.237, -15.202], [0.002, 9.147, -15.039], [0.002, 3.471, -15.039], [-2.005, 7.001, -13.919], [2.009, 7.001, -13.919], [-2.005, 4.571, -13.834], [2.009, 4.571, -13.835], [0.002, 4.294, -12.126], [0.002, 9.97, -12.126], [-2.004, 8.459, -11.988], [2.01, 8.459, -11.988], [-2.005, 7.088, -9.986], [2.009, 7.088, -9.986], [0.002, 5.689, -10.072], [0.002, 11.365, -10.072], [-2.006, 8.528, -8.004], [2.008, 8.528, -8.004], [0.001, 4.268, -8.054], [0.001, 9.944, -8.054], [0.0, 0.0, -6.021], [-2.007, 7.095, -6.021], [0.0, 5.676, -6.021], [2.007, 7.095, -6.021], [2.007, 2.838, -4.014], [0.0, 9.934, -4.014], [2.007, 8.514, -4.014], [0.0, 4.257, -4.014], [0.0, 0.0, -2.007], [-2.007, 7.095, -2.007], [0.0, 5.676, -2.007], [2.007, 7.095, -2.007], [-2.007, 8.514, 0.0], [0.0, 9.934, 0.0], [-2.007, 2.838, 0.0], [0.0, 4.257, 0.0], [0.0, 0.0, 2.007], [-2.007, 7.095, 2.007], [0.0, 5.676, 2.007], [2.007, 7.095, 2.007], [2.007, 2.838, 4.014], [0.0, 9.934, 4.014], [-2.007, 2.838, 4.014], [0.0, 4.257, 4.014], [0.0, 0.0, 6.021], [-2.007, 7.095, 6.021], [0.0, 5.676, 6.021], [2.007, 7.095, 6.021], [-0.002, 9.884, 7.96], [-0.002, 4.208, 7.96], [2.005, 8.499, 8.067], [-2.009, 8.499, 8.067], [-0.004, 5.757, 9.809], [-0.004, 11.433, 9.809], [-2.011, 7.111, 10.093], [2.003, 7.111, 10.093], [-0.005, 4.584, 11.952], [-0.005, 10.26, 11.952], [2.002, 7.07, 12.689], [-2.012, 7.07, 12.689], [2.001, 4.237, 13.234], [-2.012, 4.237, 13.234], [-0.005, 0.394, 13.969], [-0.005, 6.07, 13.969], [-0.005, 2.987, 14.134], [-0.005, 8.663, 14.134], [-2.012, 7.701, 15.264], [2.002, 7.701, 15.264], [2.002, 5.073, 15.596], [-2.012, 5.073, 15.596], [-0.005, 9.312, 16.56], [-0.005, 3.636, 16.56], [-0.005, 6.455, 16.804], [-0.005, 0.778, 16.804], [2.002, 7.873, 17.798], [-2.012, 7.873, 17.798], [-2.012, 4.828, 18.171], [2.001, 4.828, 18.171], [-0.005, 5.89, 19.268], [-0.005, 11.566, 19.268], [-0.005, 8.718, 19.271], [-0.005, 3.041, 19.271], [2.001, 6.955, 20.38], [-2.012, 6.955, 20.38], [-2.012, 3.915, 20.741], [2.001, 3.915, 20.741], [-0.005, 10.981, 21.71], [-0.005, 5.304, 21.71], [-0.005, 8.15, 21.988], [-0.005, 2.473, 21.988], [2.001, 6.75, 22.957], [-2.012, 6.75, 22.957], [-2.013, 4.107, 23.325], [2.001, 4.107, 23.325], [-0.006, 8.722, 24.433], [-0.005, 3.046, 24.433], [-0.005, 5.887, 24.416], [-0.005, 11.563, 24.416], [2.002, 7.654, 25.55], [-2.012, 7.654, 25.55], [-2.012, 4.996, 25.881], [2.002, 4.996, 25.881], [-0.005, 9.269, 26.912], [-0.005, 3.592, 26.912], [-0.005, 6.465, 27.124], [-0.005, 0.789, 27.124]]}}, {"contact_face": "(010)", "contact_strains_percent": [7.0, -3.4], "area_angstrom2": 91.1, "formula": "Al56As55Rh75Ti43", "electron_barrier_eV": 1.1, "hole_barrier_eV": 0.89, "interface_energy_J_per_m2": 0.92, "rough_electron_barriers_at_the_semiconductors_upper_and_lower_faces_from_the_field_in_its_middle_eV": [1.02, 1.18], "k_mesh": [4, 2, 1], "largest_force_eV_per_angstrom": 0.082, "relaxation_settled": true, "thickest_mixed_layer_angstrom": 1.2, "contact_atoms": 118, "contact_atoms_over_3.6_angstrom_from_the_semiconductors": 78, "structure_from_the_learned_potential": {"lattice_angstrom": [[4.014, 5.676, 0.0], [-12.041, 5.676, 0.0], [4.08, -4.118, 45.977]], "species": ["Rh", "Ti", "Ti", "Rh", "Ti", "Rh", "Rh", "Ti", "Rh", "Rh", "Rh", "Rh", "Ti", "Ti", "Ti", "Ti", "Al", "Rh", "Al", "As", "Rh", "Rh", "As", "As", "Al", "Al", "As", "Al", "As", "As", "Al", "Al", "Al", "As", "As", "As", "Al", "Al", "As", "As", "As", "Al", "Al", "Al", "Al", "Al", "Al", "As", "As", "As", "As", "Al", "As", "Al", "As", "Al", "As", "Al", "As", "Al", "As", "Al", "As", "Al", "As", "Al", "As", "Al", "As", "Al", "As", "Al", "As", "Al", "As", "Al", "As", "Al", "As", "Al", "As", "Al", "As", "Al", "As", "Al", "As", "Al", "As", "Al", "As", "Al", "As", "Al", "As", "Al", "As", "Al", "As", "Al", "As", "Al", "As", "Al", "As", "Al", "As", "As", "As", "Al", "As", "Al", "Al", "As", "Al", "Al", "As", "Al", "As", "As", "Al", "As", "Al", "As", "Al", "Al", "As", "Al", "Rh", "Al", "Rh", "Rh", "Rh", "Rh", "Ti", "As", "Ti", "Rh", "Rh", "Rh", "Ti", "Rh", "Rh", "Rh", "Rh", "Ti", "Ti", "Ti", "Ti", "Rh", "Rh", "Rh", "Rh", "Rh", "Rh", "Rh", "Rh", "Ti", "Ti", "Ti", "Ti", "Rh", "Rh", "Rh", "Rh", "Rh", "Rh", "Rh", "Rh", "Ti", "Ti", "Ti", "Ti", "Rh", "Rh", "Rh", "Rh", "Ti", "Ti", "Ti", "Ti", "Rh", "Rh", "Rh", "Rh", "Rh", "Rh", "Rh", "Rh", "Ti", "Ti", "Ti", "Ti", "Rh", "Rh", "Rh", "Rh", "Ti", "Ti", "Ti", "Ti", "Rh", "Rh", "Rh", "Rh", "Rh", "Rh", "Rh", "Rh", "Ti", "Ti", "Ti", "Ti", "Rh", "Rh", "Rh", "Rh", "Rh", "Rh", "Rh", "Rh", "Ti", "Ti", "Ti", "Ti", "Rh", "Rh", "Rh", "Rh"], "cartesian_positions_angstrom": [[0.403, 6.523, -17.286], [-8.142, 8.674, -17.278], [-7.128, 4.388, -17.265], [-5.58, 9.314, -17.235], [-1.114, 1.534, -17.184], [-4.589, 5.145, -17.203], [1.411, 2.258, -17.199], [-2.071, 5.799, -16.992], [-1.664, 8.368, -16.13], [-7.669, 10.97, -16.116], [-0.68, 3.901, -16.037], [-6.768, 6.789, -15.978], [1.616, 4.806, -15.801], [-4.26, 7.414, -15.745], [-9.295, 6.009, -15.754], [-3.292, 2.914, -15.67], [-6.408, 9.179, -14.844], [-9.009, 8.498, -14.829], [-5.534, 4.868, -14.814], [0.643, 2.111, -14.804], [-7.988, 4.143, -14.79], [-3.142, 5.083, -14.655], [-2.283, 7.324, -14.014], [1.42, 6.765, -13.933], [-0.673, 5.298, -13.96], [3.594, 5.512, -13.854], [-7.278, 7.163, -13.557], [-9.897, 8.688, -12.303], [-3.989, 4.301, -12.274], [-8.033, 4.221, -12.16], [-2.144, 2.673, -12.005], [-1.991, 8.564, -11.936], [-6.041, 8.57, -11.894], [-0.091, 4.053, -11.937], [-7.958, 10.139, -11.749], [-9.979, 7.216, -10.181], [-3.99, 5.662, -10.16], [-8.061, 5.689, -10.146], [-1.972, 7.054, -10.018], [-6.016, 7.042, -10.0], [-2.099, 1.366, -9.945], [-0.032, 5.551, -9.988], [-7.989, 11.555, -9.841], [-9.987, 8.521, -8.065], [-2.014, 8.517, -8.031], [-5.994, 8.506, -8.018], [-2.06, 2.846, -7.999], [-8.031, 4.277, -8.087], [-4.032, 4.287, -8.08], [-7.985, 9.951, -7.993], [-0.006, 4.192, -7.976], [-8.028, 5.676, -6.021], [-6.021, 7.095, -6.021], [-4.014, 5.676, -6.021], [-2.007, 7.095, -6.021], [-12.041, 5.676, -6.021], [-10.034, 7.095, -6.021], [0.0, 5.676, -6.021], [-2.007, 1.419, -6.021], [-6.021, 8.514, -4.014], [-8.028, 4.257, -4.014], [-6.021, 2.838, -4.014], [-4.014, 4.257, -4.014], [-10.034, 8.514, -4.014], [-8.028, 9.934, -4.014], [-2.007, 2.838, -4.014], [0.0, 4.257, -4.014], [-8.028, 5.676, -2.007], [-6.021, 7.095, -2.007], [-4.014, 5.676, -2.007], [-2.007, 7.095, -2.007], [0.0, 0.0, -2.007], [-10.034, 7.095, -2.007], [0.0, 5.676, -2.007], [-2.007, 1.419, -2.007], [-6.021, 8.514, 0.0], [-8.028, 4.257, 0.0], [-6.021, 2.838, 0.0], [-4.014, 4.257, 0.0], [-10.034, 8.514, 0.0], [-8.028, 9.934, 0.0], [-2.007, 2.838, 0.0], [0.0, 4.257, 0.0], [-8.028, 5.676, 2.007], [-6.021, 7.095, 2.007], [-4.014, 5.676, 2.007], [-2.007, 7.095, 2.007], [-12.041, 5.676, 2.007], [-10.034, 7.095, 2.007], [0.0, 5.676, 2.007], [-2.007, 1.419, 2.007], [-6.021, 8.514, 4.014], [-8.028, 4.257, 4.014], [-6.021, 2.838, 4.014], [-4.014, 4.257, 4.014], [2.007, 2.838, 4.014], [-8.028, 9.934, 4.014], [-2.007, 2.838, 4.014], [0.0, 4.257, 4.014], [-8.028, 5.676, 6.021], [-6.021, 7.095, 6.021], [-4.014, 5.676, 6.021], [-2.007, 7.095, 6.021], [-12.041, 5.676, 6.021], [-10.034, 7.095, 6.021], [0.0, 5.676, 6.021], [-2.007, 1.419, 6.021], [-3.989, 4.056, 7.822], [-8.028, 4.219, 8.035], [-6.095, 8.653, 7.868], [-8.061, 10.039, 8.073], [-1.861, 2.841, 8.013], [1.939, 2.972, 8.044], [0.0, 4.426, 8.206], [-2.026, 8.413, 8.094], [-4.007, 5.543, 9.654], [-6.024, 6.951, 9.632], [-8.18, 5.82, 9.876], [-1.942, 1.487, 10.066], [-2.038, 6.876, 10.124], [-7.936, 11.376, 10.194], [-10.071, 7.348, 10.21], [0.147, 5.605, 10.806], [-4.966, 4.173, 11.378], [-6.173, 8.572, 11.373], [2.362, 3.968, 12.167], [-8.725, 5.149, 12.199], [-2.682, 2.558, 12.183], [-0.059, 3.438, 12.27], [-3.646, 6.928, 12.353], [-7.312, 10.371, 12.372], [-6.015, 6.245, 12.404], [-1.139, 7.617, 12.383], [-9.99, 7.196, 12.821], [-1.482, 5.142, 13.383], [-0.418, 1.026, 13.466], [-6.585, 3.766, 13.5], [0.998, 5.925, 13.45], [-3.953, 4.473, 13.544], [-5.089, 8.758, 13.58], [-7.808, 8.066, 13.579], [-7.894, 5.699, 14.556], [-1.851, 2.772, 14.54], [-8.919, 10.15, 14.65], [-2.84, 7.097, 14.664], [0.782, 3.476, 14.748], [-5.315, 6.394, 14.894], [-0.261, 7.745, 14.921], [-6.348, 10.764, 14.931], [-6.886, 8.328, 15.817], [0.075, 1.213, 15.872], [-0.836, 5.299, 15.731], [-5.865, 3.999, 15.797], [-9.434, 7.578, 16.074], [1.595, 6.147, 16.248], [-3.349, 4.702, 16.249], [-4.359, 8.979, 16.265], [-7.818, 5.705, 17.096], [-8.824, 9.946, 17.137], [-1.795, 2.857, 17.117], [-2.804, 7.107, 17.168], [-5.438, 6.407, 17.48], [-6.426, 10.696, 17.457], [0.614, 3.58, 17.435], [-0.427, 7.821, 17.484], [-7.571, 8.072, 18.561], [-0.541, 0.97, 18.595], [-1.542, 5.216, 18.575], [-6.573, 3.814, 18.585], [-10.079, 7.366, 18.524], [0.956, 5.936, 18.594], [-4.065, 4.504, 18.579], [-5.062, 8.783, 18.591], [-8.719, 5.477, 19.657], [2.326, 4.029, 19.66], [-2.688, 2.618, 19.673], [-3.7, 6.871, 19.677], [-6.331, 6.169, 20.01], [-7.33, 10.439, 20.019], [-0.297, 3.331, 19.996], [-1.312, 7.587, 20.021], [-5.775, 8.558, 20.926], [-10.785, 7.146, 20.897], [0.25, 5.716, 20.931], [-4.77, 4.298, 20.923], [-8.28, 7.844, 21.325], [2.764, 6.42, 21.334], [-2.26, 5.008, 21.326], [-3.268, 9.269, 21.331], [-8.843, 5.462, 22.227], [2.201, 4.04, 22.226], [-2.812, 2.622, 22.228], [-3.823, 6.882, 22.23], [-6.206, 6.166, 22.582], [-7.204, 10.426, 22.583], [-0.18, 3.325, 22.577], [-1.185, 7.593, 22.584], [-7.579, 8.064, 23.669], [-0.543, 0.968, 23.676], [-1.546, 5.231, 23.662], [-6.575, 3.813, 23.673], [-10.08, 7.354, 23.683], [0.962, 5.94, 23.672], [-4.061, 4.518, 23.673], [-5.064, 8.776, 23.685], [-7.942, 5.704, 24.78], [-8.944, 9.956, 24.768], [-1.91, 2.876, 24.768], [-2.92, 7.13, 24.767], [-5.317, 6.411, 25.102], [-6.309, 10.666, 25.138], [0.715, 3.57, 25.112], [-0.292, 7.836, 25.107], [-6.872, 8.285, 26.012], [0.171, 1.185, 26.028], [-0.82, 5.447, 26.008], [-5.859, 4.02, 26.028], [-9.39, 7.561, 26.499], [1.678, 6.173, 26.411], [-3.34, 4.757, 26.411], [-4.366, 8.994, 26.487], [-7.841, 5.72, 27.343], [-8.802, 9.977, 27.316], [-1.755, 2.871, 27.326], [-2.759, 7.14, 27.3], [-5.401, 6.456, 27.702], [-6.402, 10.722, 27.766], [0.647, 3.538, 27.736], [-0.354, 7.862, 27.738]]}, "structure_relaxed_in_r2scan": {"lattice_angstrom": [[4.014, 5.676, 0.0], [-12.041, 5.676, 0.0], [4.069, -4.157, 45.976]], "species": ["Rh", "Ti", "Ti", "Rh", "Ti", "Rh", "Rh", "Ti", "Rh", "Rh", "Rh", "Rh", "Ti", "Ti", "Ti", "Ti", "Al", "Rh", "Al", "As", "Rh", "Rh", "As", "As", "Al", "Al", "As", "Al", "As", "As", "Al", "Al", "Al", "As", "As", "As", "Al", "Al", "As", "As", "As", "Al", "Al", "Al", "Al", "Al", "Al", "As", "As", "As", "As", "Al", "As", "Al", "As", "Al", "As", "Al", "As", "Al", "As", "Al", "As", "Al", "As", "Al", "As", "Al", "As", "Al", "As", "Al", "As", "Al", "As", "Al", "As", "Al", "As", "Al", "As", "Al", "As", "Al", "As", "Al", "As", "Al", "As", "Al", "As", "Al", "As", "Al", "As", "Al", "As", "Al", "As", "Al", "As", "Al", "As", "Al", "As", "Al", "As", "As", "As", "Al", "As", "Al", "Al", "As", "Al", "Al", "As", "Al", "As", "As", "Al", "As", "Al", "As", "Al", "Al", "As", "Al", "Rh", "Al", "Rh", "Rh", "Rh", "Rh", "Ti", "As", "Ti", "Rh", "Rh", "Rh", "Ti", "Rh", "Rh", "Rh", "Rh", "Ti", "Ti", "Ti", "Ti", "Rh", "Rh", "Rh", "Rh", "Rh", "Rh", "Rh", "Rh", "Ti", "Ti", "Ti", "Ti", "Rh", "Rh", "Rh", "Rh", "Rh", "Rh", "Rh", "Rh", "Ti", "Ti", "Ti", "Ti", "Rh", "Rh", "Rh", "Rh", "Ti", "Ti", "Ti", "Ti", "Rh", "Rh", "Rh", "Rh", "Rh", "Rh", "Rh", "Rh", "Ti", "Ti", "Ti", "Ti", "Rh", "Rh", "Rh", "Rh", "Ti", "Ti", "Ti", "Ti", "Rh", "Rh", "Rh", "Rh", "Rh", "Rh", "Rh", "Rh", "Ti", "Ti", "Ti", "Ti", "Rh", "Rh", "Rh", "Rh", "Rh", "Rh", "Rh", "Rh", "Ti", "Ti", "Ti", "Ti", "Rh", "Rh", "Rh", "Rh"], "cartesian_positions_angstrom": [[0.406, 6.533, -17.314], [-8.136, 8.701, -17.264], [-7.098, 4.418, -17.248], [-5.553, 9.363, -17.245], [-1.101, 1.559, -17.179], [-4.569, 5.152, -17.216], [1.435, 2.303, -17.22], [-2.061, 5.835, -16.967], [-1.628, 8.384, -16.106], [-7.635, 11.024, -16.115], [-0.642, 3.896, -16.046], [-6.73, 6.811, -15.989], [1.63, 4.848, -15.803], [-4.266, 7.449, -15.744], [-9.279, 6.024, -15.762], [-3.258, 2.908, -15.678], [-6.423, 9.192, -14.855], [-8.988, 8.436, -14.818], [-5.536, 4.871, -14.786], [0.651, 2.117, -14.807], [-8.007, 4.161, -14.782], [-3.16, 5.065, -14.654], [-2.323, 7.332, -14.027], [1.432, 6.782, -13.91], [-0.669, 5.326, -13.967], [3.591, 5.515, -13.851], [-7.252, 7.111, -13.578], [-9.93, 8.656, -12.303], [-4.003, 4.284, -12.25], [-8.044, 4.18, -12.136], [-2.159, 2.675, -11.964], [-1.992, 8.549, -11.924], [-6.051, 8.558, -11.901], [-0.118, 4.062, -11.941], [-7.983, 10.103, -11.766], [-9.988, 7.209, -10.184], [-4.004, 5.655, -10.154], [-8.064, 5.678, -10.148], [-1.984, 7.045, -10.006], [-6.024, 7.044, -10.002], [-2.101, 1.351, -9.93], [-0.042, 5.55, -9.984], [-7.995, 11.531, -9.854], [-9.998, 8.518, -8.07], [-2.019, 8.515, -8.033], [-5.996, 8.505, -8.023], [-2.065, 2.844, -8.0], [-8.034, 4.279, -8.082], [-4.039, 4.285, -8.074], [-7.991, 9.944, -7.992], [-0.012, 4.191, -7.973], [-8.028, 5.676, -6.021], [-6.021, 7.095, -6.021], [-4.014, 5.676, -6.021], [-2.007, 7.095, -6.021], [-12.041, 5.676, -6.021], [-10.034, 7.095, -6.021], [0.0, 5.676, -6.021], [-2.007, 1.419, -6.021], [-6.021, 8.514, -4.014], [-8.028, 4.257, -4.014], [-6.021, 2.838, -4.014], [-4.014, 4.257, -4.014], [-10.034, 8.514, -4.014], [-8.028, 9.934, -4.014], [-2.007, 2.838, -4.014], [0.0, 4.257, -4.014], [-8.028, 5.676, -2.007], [-6.021, 7.095, -2.007], [-4.014, 5.676, -2.007], [-2.007, 7.095, -2.007], [0.0, 0.0, -2.007], [-10.034, 7.095, -2.007], [0.0, 5.676, -2.007], [-2.007, 1.419, -2.007], [-6.021, 8.514, 0.0], [-8.028, 4.257, 0.0], [-6.021, 2.838, 0.0], [-4.014, 4.257, 0.0], [-10.034, 8.514, 0.0], [-8.028, 9.934, 0.0], [-2.007, 2.838, 0.0], [0.0, 4.257, 0.0], [-8.028, 5.676, 2.007], [-6.021, 7.095, 2.007], [-4.014, 5.676, 2.007], [-2.007, 7.095, 2.007], [-12.041, 5.676, 2.007], [-10.034, 7.095, 2.007], [0.0, 5.676, 2.007], [-2.007, 1.419, 2.007], [-6.021, 8.514, 4.014], [-8.028, 4.257, 4.014], [-6.021, 2.838, 4.014], [-4.014, 4.257, 4.014], [2.007, 2.838, 4.014], [-8.028, 9.934, 4.014], [-2.007, 2.838, 4.014], [0.0, 4.257, 4.014], [-8.028, 5.676, 6.021], [-6.021, 7.095, 6.021], [-4.014, 5.676, 6.021], [-2.007, 7.095, 6.021], [-12.041, 5.676, 6.021], [-10.034, 7.095, 6.021], [0.0, 5.676, 6.021], [-2.007, 1.419, 6.021], [-3.974, 4.059, 7.812], [-8.018, 4.223, 8.031], [-6.089, 8.646, 7.884], [-8.053, 10.044, 8.072], [-1.855, 2.835, 8.017], [1.952, 2.967, 8.036], [0.01, 4.42, 8.187], [-2.011, 8.416, 8.096], [-3.992, 5.532, 9.66], [-6.021, 6.934, 9.659], [-8.204, 5.832, 9.866], [-1.926, 1.48, 10.065], [-2.0, 6.85, 10.076], [-7.926, 11.351, 10.219], [-10.084, 7.366, 10.189], [0.143, 5.601, 10.789], [-4.958, 4.17, 11.394], [-6.144, 8.588, 11.393], [2.336, 3.954, 12.156], [-8.664, 5.134, 12.197], [-2.722, 2.534, 12.166], [-0.09, 3.444, 12.232], [-3.677, 6.907, 12.387], [-7.344, 10.327, 12.385], [-6.056, 6.228, 12.383], [-1.201, 7.612, 12.38], [-9.972, 7.164, 12.817], [-1.496, 5.136, 13.359], [-0.402, 1.039, 13.457], [-6.601, 3.76, 13.506], [1.009, 5.905, 13.426], [-3.964, 4.46, 13.555], [-5.105, 8.731, 13.61], [-7.832, 8.069, 13.597], [-7.922, 5.705, 14.57], [-1.902, 2.706, 14.52], [-8.972, 10.161, 14.652], [-2.886, 7.083, 14.692], [0.746, 3.481, 14.756], [-5.315, 6.408, 14.962], [-0.292, 7.734, 14.947], [-6.349, 10.758, 14.928], [-6.906, 8.284, 15.836], [0.015, 1.179, 15.871], [-0.897, 5.273, 15.694], [-5.903, 3.991, 15.783], [-9.493, 7.604, 15.974], [1.532, 6.13, 16.23], [-3.372, 4.687, 16.267], [-4.376, 8.985, 16.277], [-7.827, 5.734, 17.088], [-8.821, 9.933, 17.126], [-1.81, 2.844, 17.115], [-2.804, 7.108, 17.176], [-5.46, 6.382, 17.509], [-6.443, 10.691, 17.441], [0.59, 3.572, 17.398], [-0.452, 7.835, 17.484], [-7.559, 8.077, 18.578], [-0.536, 0.955, 18.592], [-1.532, 5.209, 18.576], [-6.569, 3.822, 18.59], [-10.083, 7.371, 18.485], [0.962, 5.929, 18.58], [-4.049, 4.506, 18.606], [-5.056, 8.784, 18.592], [-8.69, 5.497, 19.65], [2.357, 4.034, 19.65], [-2.654, 2.612, 19.675], [-3.66, 6.887, 19.69], [-6.321, 6.161, 20.049], [-7.31, 10.434, 20.046], [-0.28, 3.324, 20.017], [-1.292, 7.585, 20.048], [-5.737, 8.567, 20.93], [-10.748, 7.164, 20.874], [0.282, 5.726, 20.92], [-4.74, 4.305, 20.934], [-8.249, 7.86, 21.329], [2.797, 6.428, 21.333], [-2.227, 5.016, 21.338], [-3.239, 9.29, 21.346], [-8.822, 5.463, 22.207], [2.218, 4.036, 22.206], [-2.79, 2.621, 22.21], [-3.798, 6.886, 22.223], [-6.168, 6.178, 22.592], [-7.169, 10.443, 22.582], [-0.145, 3.338, 22.576], [-1.143, 7.607, 22.596], [-7.568, 8.07, 23.662], [-0.534, 0.972, 23.676], [-1.534, 5.235, 23.669], [-6.565, 3.82, 23.687], [-10.073, 7.359, 23.677], [0.975, 5.939, 23.677], [-4.05, 4.52, 23.683], [-5.055, 8.794, 23.693], [-7.962, 5.71, 24.788], [-8.956, 9.946, 24.767], [-1.924, 2.872, 24.776], [-2.94, 7.131, 24.768], [-5.319, 6.421, 25.128], [-6.312, 10.677, 25.158], [0.721, 3.572, 25.143], [-0.29, 7.846, 25.134], [-6.891, 8.286, 26.003], [0.16, 1.176, 26.028], [-0.822, 5.427, 26.011], [-5.862, 4.022, 26.038], [-9.415, 7.566, 26.511], [1.67, 6.166, 26.436], [-3.34, 4.752, 26.44], [-4.386, 8.979, 26.502], [-7.853, 5.717, 27.333], [-8.797, 9.984, 27.298], [-1.765, 2.876, 27.315], [-2.769, 7.138, 27.286], [-5.425, 6.435, 27.698], [-6.42, 10.723, 27.764], [0.622, 3.532, 27.755], [-0.389, 7.846, 27.737]]}}, {"contact_face": "(110)", "contact_strains_percent": [-2.3, -3.1], "area_angstrom2": 91.1, "formula": "Al52As52Rh60Ti32", "electron_barrier_eV": 0.66, "hole_barrier_eV": 1.33, "interface_energy_J_per_m2": 0.94, "rough_electron_barriers_at_the_semiconductors_upper_and_lower_faces_from_the_field_in_its_middle_eV": [0.55, 0.77], "k_mesh": [4, 2, 1], "largest_force_eV_per_angstrom": 0.074, "relaxation_settled": true, "thickest_mixed_layer_angstrom": 0.9, "contact_atoms": 92, "contact_atoms_over_3.6_angstrom_from_the_semiconductors": 53, "structure_from_the_learned_potential": {"lattice_angstrom": [[8.028, 0.0, 0.0], [0.0, 11.353, 0.0], [-2.013, 2.584, 40.045]], "species": ["Rh", "Rh", "Rh", "Rh", "Ti", "Rh", "Rh", "Ti", "Ti", "Ti", "Rh", "Rh", "Rh", "Rh", "Rh", "Rh", "Ti", "Ti", "Rh", "Rh", "Rh", "Al", "Al", "Al", "Al", "As", "As", "As", "As", "As", "As", "Al", "Al", "As", "As", "Al", "Al", "Al", "Al", "Al", "Al", "As", "As", "As", "As", "Al", "As", "Al", "As", "Al", "As", "Al", "As", "Al", "As", "Al", "As", "Al", "As", "Al", "As", "Al", "As", "Al", "As", "Al", "As", "Al", "As", "Al", "As", "Al", "As", "Al", "As", "Al", "As", "Al", "As", "Al", "As", "Al", "As", "Al", "As", "Al", "As", "Al", "As", "Al", "As", "Al", "As", "Al", "As", "Al", "As", "Al", "As", "Al", "As", "As", "As", "As", "Al", "Al", "As", "Al", "Al", "Al", "Al", "Al", "As", "As", "Al", "As", "As", "As", "As", "Rh", "Al", "Al", "Al", "Al", "As", "As", "Rh", "Rh", "Rh", "Rh", "Rh", "Ti", "Ti", "Rh", "Rh", "Rh", "Rh", "Rh", "Ti", "Ti", "Rh", "Rh", "Ti", "Ti", "Rh", "Rh", "Rh", "Rh", "Ti", "Ti", "Rh", "Rh", "Rh", "Rh", "Ti", "Ti", "Ti", "Ti", "Rh", "Rh", "Rh", "Rh", "Ti", "Ti", "Rh", "Rh", "Rh", "Rh", "Ti", "Ti", "Rh", "Rh", "Rh", "Rh", "Ti", "Ti", "Rh", "Rh", "Rh", "Rh", "Ti", "Ti", "Rh", "Rh", "Rh", "Rh", "Ti", "Ti", "Ti", "Ti", "Rh", "Rh", "Rh", "Rh", "Ti", "Ti"], "cartesian_positions_angstrom": [[8.028, 5.454, -15.872], [4.014, 5.43, -15.873], [6.004, 9.766, -15.647], [2.027, 9.763, -15.651], [8.029, 11.195, -14.988], [2.046, 1.489, -14.948], [5.985, 1.488, -14.947], [4.016, 11.264, -14.873], [4.015, 3.086, -14.902], [0.002, 3.127, -14.902], [2.015, 7.104, -14.785], [6.014, 7.106, -14.788], [5.985, 4.373, -13.891], [2.049, 4.371, -13.896], [8.03, 8.793, -13.781], [4.016, 8.836, -13.75], [4.015, 6.22, -13.563], [-0.001, 6.176, -13.552], [6.064, 10.743, -13.16], [1.972, 10.743, -13.161], [8.031, 1.373, -12.978], [2.349, 1.932, -12.454], [5.683, 1.929, -12.453], [6.016, 8.259, -12.453], [2.016, 8.258, -12.451], [8.033, 3.921, -12.239], [4.021, 4.003, -12.163], [4.017, 10.66, -11.988], [8.03, 10.356, -11.849], [6.044, 7.028, -10.248], [1.998, 7.027, -10.247], [0.007, 5.52, -10.195], [4.02, 5.595, -10.136], [2.048, 1.531, -9.944], [5.993, 1.532, -9.943], [0.006, 11.542, -9.735], [4.022, 11.483, -9.682], [6.043, 8.418, -8.098], [1.99, 8.418, -8.098], [2.017, 2.918, -7.975], [6.016, 2.918, -7.974], [0.003, 4.306, -8.054], [4.016, 4.319, -8.041], [0.004, 9.86, -7.987], [4.017, 9.803, -7.973], [0.0, 0.0, -6.021], [6.021, 7.095, -6.021], [0.0, 5.676, -6.021], [6.021, 1.419, -6.021], [4.014, 0.0, -6.021], [2.007, 7.095, -6.021], [4.014, 5.676, -6.021], [2.007, 1.419, -6.021], [2.007, 2.838, -4.014], [0.0, 9.934, -4.014], [2.007, 8.514, -4.014], [0.0, 4.257, -4.014], [6.021, 2.838, -4.014], [4.014, 9.934, -4.014], [6.021, 8.514, -4.014], [4.014, 4.257, -4.014], [4.014, 5.676, -2.007], [2.007, 1.419, -2.007], [4.014, 0.0, -2.007], [2.007, 7.095, -2.007], [8.028, 5.676, -2.007], [6.021, 1.419, -2.007], [8.028, 0.0, -2.007], [6.021, 7.095, -2.007], [6.021, 8.514, 0.0], [4.014, 4.257, 0.0], [6.021, 2.838, 0.0], [4.014, 9.934, 0.0], [2.007, 8.514, 0.0], [0.0, 4.257, 0.0], [2.007, 2.838, 0.0], [0.0, 9.934, 0.0], [0.0, 0.0, 2.007], [6.021, 7.095, 2.007], [0.0, 5.676, 2.007], [6.021, 1.419, 2.007], [4.014, 0.0, 2.007], [2.007, 7.095, 2.007], [4.014, 5.676, 2.007], [2.007, 1.419, 2.007], [2.007, 2.838, 4.014], [0.0, 9.934, 4.014], [2.007, 8.514, 4.014], [0.0, 4.257, 4.014], [6.021, 2.838, 4.014], [4.014, 9.934, 4.014], [6.021, 8.514, 4.014], [4.014, 4.257, 4.014], [4.014, 5.676, 6.021], [2.007, 1.419, 6.021], [4.014, 0.0, 6.021], [2.007, 7.095, 6.021], [0.0, 5.676, 6.021], [6.021, 1.419, 6.021], [0.0, 0.0, 6.021], [6.021, 7.095, 6.021], [4.011, 9.805, 7.983], [-0.002, 9.799, 7.981], [4.01, 4.274, 8.006], [1.944, 2.971, 7.92], [6.074, 2.972, 7.918], [8.024, 4.422, 8.159], [6.014, 8.398, 8.109], [2.008, 8.397, 8.11], [4.015, 11.472, 9.711], [0.001, 11.423, 9.745], [4.011, 5.777, 9.872], [6.03, 1.473, 9.779], [2.001, 1.472, 9.78], [-0.004, 5.576, 10.444], [6.048, 7.118, 10.378], [1.972, 7.114, 10.377], [4.011, 10.678, 11.995], [-0.003, 10.671, 12.076], [4.015, 6.401, 12.193], [2.002, 1.757, 12.171], [6.021, 1.759, 12.171], [2.551, 8.467, 12.574], [5.47, 8.469, 12.577], [-0.006, 4.067, 12.772], [4.011, 4.004, 12.857], [1.991, 10.781, 13.36], [6.029, 10.782, 13.362], [8.026, 8.583, 13.462], [-0.004, 1.496, 13.469], [4.01, 1.415, 13.504], [6.239, 6.148, 13.918], [1.78, 6.148, 13.922], [1.998, 3.41, 14.129], [6.021, 3.409, 14.132], [4.006, 7.76, 14.628], [4.008, 5.138, 15.079], [-0.005, 5.04, 15.316], [1.838, 9.025, 15.293], [6.18, 9.024, 15.294], [4.01, 10.651, 15.352], [-0.004, 10.861, 15.378], [2.044, 1.025, 15.372], [5.974, 1.025, 15.372], [4.008, 2.511, 16.022], [8.022, 2.406, 16.042], [5.999, 6.734, 16.326], [2.018, 6.734, 16.328], [2.055, 4.122, 16.713], [5.963, 4.122, 16.714], [-0.007, 8.618, 17.125], [4.008, 8.62, 17.182], [1.989, 10.502, 17.44], [6.03, 10.504, 17.44], [-0.006, 6.21, 17.752], [4.008, 6.208, 17.752], [-0.004, 0.557, 17.767], [4.008, 0.498, 17.718], [2.026, 1.933, 18.099], [5.992, 1.932, 18.099], [-0.006, 3.819, 18.353], [4.01, 3.816, 18.424], [2.005, 8.319, 18.809], [6.011, 8.319, 18.807], [2.006, 5.684, 19.167], [6.012, 5.683, 19.171], [-0.004, 10.027, 19.491], [4.008, 10.056, 19.509], [1.993, 11.42, 20.174], [6.024, 11.419, 20.171], [-0.004, 1.73, 20.219], [4.008, 1.684, 20.216], [-0.004, 7.388, 20.245], [4.009, 7.403, 20.225], [2.01, 3.36, 20.256], [6.007, 3.36, 20.256], [-0.003, 4.744, 20.962], [4.006, 4.77, 20.986], [2.001, 9.098, 21.311], [6.018, 9.098, 21.308], [2.003, 6.464, 21.657], [6.016, 6.466, 21.656], [-0.003, 10.962, 22.073], [4.008, 10.959, 22.093], [2.001, 1.505, 22.344], [6.02, 1.503, 22.328], [-0.004, 8.565, 22.72], [4.007, 8.564, 22.717], [0.002, 2.888, 22.678], [4.002, 2.878, 22.673], [2.006, 4.284, 23.014], [6.013, 4.27, 23.022], [-0.011, 6.168, 23.345], [4.014, 6.173, 23.36], [2.0, 10.678, 23.724], [6.018, 10.674, 23.713]]}, "structure_relaxed_in_r2scan": {"lattice_angstrom": [[8.028, 0.0, 0.0], [0.0, 11.353, 0.0], [-2.018, 2.526, 40.059]], "species": ["Rh", "Rh", "Rh", "Rh", "Ti", "Rh", "Rh", "Ti", "Ti", "Ti", "Rh", "Rh", "Rh", "Rh", "Rh", "Rh", "Ti", "Ti", "Rh", "Rh", "Rh", "Al", "Al", "Al", "Al", "As", "As", "As", "As", "As", "As", "Al", "Al", "As", "As", "Al", "Al", "Al", "Al", "Al", "Al", "As", "As", "As", "As", "Al", "As", "Al", "As", "Al", "As", "Al", "As", "Al", "As", "Al", "As", "Al", "As", "Al", "As", "Al", "As", "Al", "As", "Al", "As", "Al", "As", "Al", "As", "Al", "As", "Al", "As", "Al", "As", "Al", "As", "Al", "As", "Al", "As", "Al", "As", "Al", "As", "Al", "As", "Al", "As", "Al", "As", "Al", "As", "Al", "As", "Al", "As", "Al", "As", "As", "As", "As", "Al", "Al", "As", "Al", "Al", "Al", "Al", "Al", "As", "As", "Al", "As", "As", "As", "As", "Rh", "Al", "Al", "Al", "Al", "As", "As", "Rh", "Rh", "Rh", "Rh", "Rh", "Ti", "Ti", "Rh", "Rh", "Rh", "Rh", "Rh", "Ti", "Ti", "Rh", "Rh", "Ti", "Ti", "Rh", "Rh", "Rh", "Rh", "Ti", "Ti", "Rh", "Rh", "Rh", "Rh", "Ti", "Ti", "Ti", "Ti", "Rh", "Rh", "Rh", "Rh", "Ti", "Ti", "Rh", "Rh", "Rh", "Rh", "Ti", "Ti", "Rh", "Rh", "Rh", "Rh", "Ti", "Ti", "Rh", "Rh", "Rh", "Rh", "Ti", "Ti", "Rh", "Rh", "Rh", "Rh", "Ti", "Ti", "Ti", "Ti", "Rh", "Rh", "Rh", "Rh", "Ti", "Ti"], "cartesian_positions_angstrom": [[8.029, 5.472, -15.897], [4.016, 5.428, -15.852], [5.992, 9.642, -15.712], [2.036, 9.635, -15.718], [8.03, 11.095, -15.15], [2.039, 1.525, -14.939], [5.991, 1.516, -14.947], [4.015, 11.236, -14.942], [4.017, 3.076, -14.85], [-0.001, 3.169, -14.858], [2.017, 7.06, -14.762], [6.014, 7.063, -14.764], [6.004, 4.392, -13.833], [2.025, 4.386, -13.833], [8.03, 8.769, -13.86], [4.014, 8.796, -13.84], [4.015, 6.17, -13.525], [0.002, 6.146, -13.524], [5.998, 10.703, -13.243], [2.031, 10.702, -13.25], [8.028, 1.125, -13.201], [2.125, 2.132, -12.443], [5.902, 2.129, -12.449], [6.023, 8.272, -12.476], [2.007, 8.271, -12.474], [8.028, 3.969, -12.13], [4.015, 3.974, -12.11], [4.013, 10.5, -11.999], [8.03, 10.352, -11.886], [6.02, 7.08, -10.236], [2.008, 7.079, -10.236], [-0.0, 5.605, -10.167], [4.015, 5.609, -10.12], [2.028, 1.488, -9.98], [6.001, 1.49, -9.982], [0.0, 11.476, -9.752], [4.015, 11.446, -9.741], [6.028, 8.434, -8.101], [2.001, 8.434, -8.101], [2.009, 2.9, -8.01], [6.02, 2.9, -8.01], [0.0, 4.312, -8.053], [4.014, 4.309, -8.034], [0.0, 9.854, -7.959], [4.014, 9.831, -7.96], [0.0, 0.0, -6.021], [6.021, 7.095, -6.021], [0.0, 5.676, -6.021], [6.021, 1.419, -6.021], [4.014, 0.0, -6.021], [2.007, 7.095, -6.021], [4.014, 5.676, -6.021], [2.007, 1.419, -6.021], [2.007, 2.838, -4.014], [0.0, 9.934, -4.014], [2.007, 8.514, -4.014], [0.0, 4.257, -4.014], [6.021, 2.838, -4.014], [4.014, 9.934, -4.014], [6.021, 8.514, -4.014], [4.014, 4.257, -4.014], [4.014, 5.676, -2.007], [2.007, 1.419, -2.007], [4.014, 0.0, -2.007], [2.007, 7.095, -2.007], [8.028, 5.676, -2.007], [6.021, 1.419, -2.007], [8.028, 0.0, -2.007], [6.021, 7.095, -2.007], [6.021, 8.514, 0.0], [4.014, 4.257, 0.0], [6.021, 2.838, 0.0], [4.014, 9.934, 0.0], [2.007, 8.514, 0.0], [0.0, 4.257, 0.0], [2.007, 2.838, 0.0], [0.0, 9.934, 0.0], [0.0, 0.0, 2.007], [6.021, 7.095, 2.007], [0.0, 5.676, 2.007], [6.021, 1.419, 2.007], [4.014, 0.0, 2.007], [2.007, 7.095, 2.007], [4.014, 5.676, 2.007], [2.007, 1.419, 2.007], [2.007, 2.838, 4.014], [0.0, 9.934, 4.014], [2.007, 8.514, 4.014], [0.0, 4.257, 4.014], [6.021, 2.838, 4.014], [4.014, 9.934, 4.014], [6.021, 8.514, 4.014], [4.014, 4.257, 4.014], [4.014, 5.676, 6.021], [2.007, 1.419, 6.021], [4.014, 0.0, 6.021], [2.007, 7.095, 6.021], [0.0, 5.676, 6.021], [6.021, 1.419, 6.021], [0.0, 0.0, 6.021], [6.021, 7.095, 6.021], [4.011, 9.844, 7.991], [-0.003, 9.822, 7.979], [4.011, 4.242, 7.97], [1.932, 2.964, 7.936], [6.09, 2.964, 7.937], [8.025, 4.433, 8.159], [6.006, 8.415, 8.124], [2.016, 8.415, 8.124], [4.008, 11.506, 9.75], [-0.005, 11.456, 9.755], [4.009, 5.804, 9.782], [6.024, 1.51, 9.826], [1.993, 1.51, 9.826], [-0.006, 5.617, 10.453], [6.042, 7.14, 10.328], [1.975, 7.139, 10.328], [4.007, 10.645, 12.007], [-0.007, 10.722, 12.073], [4.009, 6.495, 12.059], [2.006, 1.786, 12.24], [6.006, 1.787, 12.239], [2.564, 8.489, 12.562], [5.451, 8.49, 12.562], [-0.007, 4.176, 12.792], [4.006, 4.181, 12.972], [1.98, 10.798, 13.399], [6.033, 10.798, 13.399], [8.021, 8.665, 13.413], [-0.008, 1.509, 13.539], [4.007, 1.434, 13.568], [6.204, 6.171, 13.892], [1.808, 6.17, 13.893], [1.989, 3.433, 14.191], [6.024, 3.432, 14.191], [4.006, 7.669, 14.6], [4.007, 5.077, 15.266], [-0.008, 5.066, 15.314], [1.839, 8.968, 15.258], [6.173, 8.969, 15.258], [4.008, 10.654, 15.34], [-0.009, 10.814, 15.387], [2.019, 1.038, 15.39], [5.992, 1.04, 15.389], [4.006, 2.504, 16.075], [8.02, 2.499, 16.073], [6.001, 6.71, 16.312], [2.009, 6.71, 16.312], [2.018, 4.114, 16.79], [5.992, 4.114, 16.79], [-0.008, 8.544, 17.076], [4.006, 8.55, 17.136], [1.964, 10.442, 17.412], [6.047, 10.44, 17.413], [-0.011, 6.156, 17.77], [4.007, 6.2, 17.812], [-0.009, 0.567, 17.746], [4.006, 0.436, 17.668], [2.034, 1.922, 18.123], [5.977, 1.923, 18.125], [-0.009, 3.797, 18.475], [4.004, 3.81, 18.474], [1.996, 8.261, 18.75], [6.014, 8.258, 18.754], [1.995, 5.652, 19.225], [6.014, 5.65, 19.236], [-0.012, 9.94, 19.433], [4.008, 9.96, 19.45], [1.995, 11.352, 20.127], [6.014, 11.348, 20.126], [-0.008, 1.655, 20.228], [4.003, 1.637, 20.217], [-0.01, 7.334, 20.252], [4.005, 7.346, 20.259], [2.0, 3.314, 20.303], [6.01, 3.312, 20.309], [-0.006, 4.726, 21.043], [4.001, 4.728, 21.046], [1.997, 9.019, 21.233], [6.012, 9.016, 21.244], [1.999, 6.419, 21.7], [6.011, 6.417, 21.721], [-0.007, 10.837, 21.998], [4.001, 10.841, 22.014], [1.991, 1.385, 22.323], [6.018, 1.383, 22.31], [-0.002, 8.487, 22.716], [3.997, 8.492, 22.718], [0.011, 2.804, 22.697], [3.985, 2.782, 22.682], [2.003, 4.243, 23.058], [6.007, 4.221, 23.057], [-0.01, 6.136, 23.389], [4.005, 6.138, 23.392], [1.995, 10.545, 23.656], [6.013, 10.556, 23.666]]}}], "notes_on_the_results": {"notes": ["the search could add or remove atoms at the chemical potentials given, as if from a reservoir, and the interface energy includes what that gained; had the two crystals been their only source, with pure elements left over, the same cells would give 1.20 J/m², or less if those elements reacted in turn"]}, "run_times": ["structure search with the learned potential PET-MAD, 4 runs (114 to 229 atoms): 383 to 1,259 s each on 16 vCPUs (AMD EPYC, Intel Xeon).", "r²SCAN relaxation in our DFT code, 2 runs (114 to 196 atoms): 76 to 716 s each on 16 vCPUs (AMD EPYC, Intel Xeon).", "r²SCAN single point in our DFT code (114 atoms): 364 s on 16 vCPUs (AMD EPYC).", "r²SCAN relaxation in our DFT code (229 atoms): 195 s on 60 vCPUs (Intel Xeon).", "r²SCAN single point in our DFT code, 2 runs (196 to 229 atoms): 154 to 182 s each on 60 vCPUs (Intel Xeon)."]}